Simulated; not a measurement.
{"formula": "CuZnRhO4", "space_group": "Imma", "property": "relaxed structure and formation energy", "method": {"name": "r²SCAN", "program": "dft", "known_error": "On oxides and halides in our tests, it missed measured formation enthalpies by 0.07 eV per atom and volumes by 1% on average. Its competing phases and elements may have used any of our builds. Put on one zero, their energies agreed within 0.13 meV per atom in nine of ten, but about one magnetic run in fifty ended in another state."}, "notes": ["A learned potential took the relaxation's first steps, and DFT finished it. No distortion of lower symmetry was looked for, except any that an order of spins or orbitals brings, so the crystal may be unstable against one.", "The hull is built from a list of measured and predicted phases of these elements, in the same method. Most of those were relaxed by a learned potential and then loosely by DFT, which in a few left the potential's cell as it was.", "In our tests the cohesive energies of 22 transition metals missed by 0.4 eV per atom on average, and a compound carries its elements' errors in proportion.", "A label such as O1 counts that element's sites, in the structure's order.", "The formation energy is relative to fcc Cu, hcp Zn, fcc Rh and O₂ molecules.", "Our list of phases has no other structure of this formula, so none was compared.", "r²SCAN binds monovalent Cu in oxides too weakly against divalent Cu and the metal, by about 0.1 eV for each Cu atom in our test against measurement. So it makes Cu₂O unstable against CuO and Cu, though the real one is stable.", "Without a U, r²SCAN can turn an insulating oxide or halide with moments into a metal.", "r²SCAN can give a metal moments that are too large, or that the real one lacks, and can choose the wrong order."], "caution": "Some of these results are doubtful; see the notes after them.", "values": {"formation_energy_eV_per_atom": -1.068, "energy_above_hull_meV_per_atom": 30, "cohesive_energy_eV_per_atom": 4.23, "band_gap_eV": 0.0, "states_at_fermi_level_per_eV_per_atom": 0.15, "unenhanced_sommerfeld_coefficient_mJ_per_K2_per_mol_of_atoms": 0.36, "density_g_per_cm3": 6.63, "volume_Å3_per_atom": 10.59, "magnetic_order": "ferromagnetic", "kind_of_order_is_decided_in_this_method": false, "net_moment_μB_per_formula_unit": 2.0, "dimensions_of_bonding": 3, "is_polar": false, "nearest_neighbours_Å": {"Zn–O": 1.96, "Cu–O": 2.01, "Rh–O": 2.02}, "neighbours": {"Cu": "6 O (4 at 2.01 and 2 at 2.02 Å) [CuO₆ octahedron, angles 85 to 95°]", "Zn": "4 O (2 at 1.96 and 2 at 1.98 Å) [ZnO₄ tetrahedron, angles 107 to 113°]", "Rh": "6 O at 2.02 Å [RhO₆ octahedron, angles 84 to 96°]", "O1": "1 Zn at 1.96 Å, 2 Cu at 2.01 Å and 1 Rh at 2.02 Å", "O2": "1 Zn at 1.98 Å, 1 Cu at 2.02 Å and 2 Rh at 2.02 Å"}, "shortest_distances_of_other_pairs_Å": {"Cu–Cu": 2.94, "Cu–Rh": 2.97, "Rh–Rh": 3.01, "Zn–Rh": 3.44, "Cu–Zn": 3.49, "Zn–Zn": 3.55}, "lowest_mixture_of_other_formulas": [{"formula": "RhO2", "space_group": "P4_2/mnm", "share_of_atoms": 0.429, "formation_energy_eV_per_atom": -0.956, "structure_is_from": "the Materials Project"}, {"formula": "CuO", "space_group": "C2/c", "share_of_atoms": 0.286, "formation_energy_eV_per_atom": -0.771, "structure_is_from": "the Materials Project"}, {"formula": "ZnO", "space_group": "P6_3mc", "share_of_atoms": 0.286, "formation_energy_eV_per_atom": -1.636, "structure_is_from": "the Materials Project"}], "energy_above_that_mixture_meV_per_atom": 30}, "structure": {"cell": {"a": 5.875, "b": 6.013, "c": 8.392}, "sites": [["Cu", "4c", 0.25, 0.25, 0.25], ["Zn", "4e", 0, 0.25, 0.6315], ["Rh", "4a", 0, 0, 0], ["O", "8h", 0, 0.0227, 0.2402], ["O", "8i", 0.2299, 0.25, 1.0096]], "relaxed_in": "r²SCAN", "before_relaxation": {"source": "a calculated one from the Alexandria database", "space_group": "Imma", "cell": {"a": 5.775, "b": 6.085, "c": 9.016}, "sites": [["Cu", "4c", 0.25, 0.25, 0.25], ["Zn", "4e", 0, 0.25, 0.6566], ["Rh", "4a", 0, 0, 0], ["O", "8h", 0, 0.0361, 0.2244], ["O", "8i", 0.2286, 0.25, 0.9774]]}}, "notes_on_the_results": {"notes": ["The states at the Fermi level are averaged over about 0.1 eV. Its bands overlap so little that this average may be what gives it most of them, so they and the Sommerfeld coefficient are only rough.", "Through its 6 O, Cu shares edges with 2 Cu and 4 Rh, and corners with 6 Zn. Through its 4 O, Zn shares corners with 6 Cu and 6 Rh. Through its 6 O, Rh shares edges with 4 Cu and 2 Rh, and corners with 6 Zn.", "The magnetic order is undecided, since the lowest states are too close to rank with confidence.", "It has no gap, as the valence and conduction bands overlap, by at least 0.15 eV."]}, "run_times": {"relaxation_and_ground_state": ["The learned potential PET-MAD, first guess at the structure, which DFT may not use (14 atoms): 12 s on 4 vCPUs (AMD EPYC).", "r²SCAN single point (14 atoms, 72 k-points, spin-polarised): 26 s on 4 vCPUs (AMD EPYC).", "r²SCAN relaxation, 4 runs (spin-polarised): from 19 s (14 atoms, 245 k-points, 7 steps) to 1.8 min (28 atoms, 147 k-points, 5 steps) on 16 vCPUs (AMD EPYC), summing to 3.2 min.", "r²SCAN single point, 6 runs (14 atoms, light settings): from 9 s (192 k-points) to 21 s (180 k-points, spin-polarised) on 4 vCPUs (AMD EPYC), summing to 93 s.", "r²SCAN single point, 18 runs (spin-polarised): from 10 s (14 atoms, 192 k-points, light settings) to 79 s (28 atoms, 288 k-points) on 16 vCPUs (AMD EPYC), summing to 7.5 min.", "r²SCAN single point with band energies, 6 runs (14 atoms, 576 k-points, spin-polarised): from 14 s (bands at 8 k-points) to 33 s (bands at 384 k-points) on 16 vCPUs (AMD EPYC), summing to 2.5 min.", "Together these used 3.7 vCPU-hours."]}}